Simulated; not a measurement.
{"formula": "Ba3Bi2RuO9", "space_group": "P-1", "property": "lattice thermal conductivity", "of": {"temperature_K": 600}, "method": {"name": "the phonons' Boltzmann equation with three-phonon, four-phonon and isotope scattering but none by spins, and wave-like tunnelling between branches, on forces from r²SCAN", "program": "The DFT code, phono3py 4.13 and FourPhonon 1.3, with our own scripts for the force constants", "known_error": "In our tests near 300 K, some in PBEsol, crystals that were too anharmonic for this method or had imaginary modes came out at 0.3 to 4 times the measured value."}, "notes": ["The crystal is taken as perfectly ordered, and any mixing of its elements on one kind of site, as in a solid solution, would usually lower the conductivity, and greatly if their masses differ widely.", "The forces are those of the antiferromagnetic state that was calculated, at 0 K. Heat that the spins carry is left out, and so is their scattering of phonons. That scattering would lower the lattice's part, above all where the spins are disordered. In our test at 300 K, MnF₂, MnO and MnTe, and NiO and Fe₂O₃ with a U, came out at 0.7 to 1.4 times their measured conductivities, but Cr₂O₃ at 3.4 times.", "An element's sites are numbered in the order in which the structure lists them.", "Wavevectors q are in the reciprocal axes of the conventional cell.", "The vibrations are calculated without spin–orbit coupling, which can shift them with such heavy atoms.", "The remaining notes are on the crystal's structure and ground state.", "With spin–orbit coupling a gap in r²SCAN is usually too narrow, so it needn't be nearer the real one than the gap without.", "The magnetic orders were compared without spin–orbit coupling, which is strong on Ru, and can change which is lowest.", "r²SCAN can choose the wrong magnetic order, or give one to a crystal that really has none."], "caution": "Some of these results are doubtful; see the notes after them.", "values": {"conductivity_W_per_m_K": null}, "structure": {"cell": {"a": 6.026, "b": 8.602, "c": 10.51, "alpha": 65.68, "beta": 72.88, "gamma": 89.48}, "sites": [["Ba", "2i", 0.1787, 0.4173, 0.6565], ["Ba", "2i", 0.1741, 0.9297, 0.6578], ["Ba", "2i", 0.5003, 0.7616, 0.0049], ["Bi", "1a", 0, 0, 0], ["Bi", "1c", 0, 0.5, 0], ["Bi", "2i", 0.3282, 0.3303, 0.33], ["Ru", "2i", 0.3315, 0.8344, 0.3331], ["O", "2i", 0.0079, 0.7533, 0.4647], ["O", "2i", -0.0298, 0.7296, 0.0241], ["O", "2i", 0.088, 0.3913, 0.1974], ["O", "2i", 0.212, 0.9284, 0.1623], ["O", "2i", 0.3534, 0.6139, 0.3196], ["O", "2i", 0.3469, 0.0761, 0.8065], ["O", "2i", 0.3076, 0.0579, 0.3511], ["O", "2i", 0.3571, 0.5844, 0.8732], ["O", "2i", 0.4543, 0.7465, 0.4989]], "relaxed_in": "r²SCAN", "starting_structure": "a calculated one from the Materials Project"}, "ground_state": {"method": "r²SCAN", "program": "dft", "energy_above_hull_meV_per_atom": 2, "magnetic_order": "antiferromagnetic"}, "notes_on_the_results": {"notes": ["The conductivity isn't settled, since at 600 K the calculated widths of its phonons are on average 21.5% of their frequencies, counting none as over 100%, and we trust this perturbation theory only up to 8%. Without four-phonon scattering, whose calculated rates are unsure once they are so high, the mean width would be 13.0%. The fitted force constants give no imaginary phonon.", "The solution itself came to 0.91 W/(m K), as a mean over directions. That and the figures below may be far off, and count as no values. In our tests, crystals that were too anharmonic mostly came out at 0.4 to 0.9 times their measured conductivities, but CuI at 4 times. The force constants were fitted to the forces in 142 randomly displaced supercells, with Born charges found by perturbation theory with PBEsol+U, on the crystal as relaxed in that, with a U of 3.5 eV on Ru.", "By direction, the solution came to 0.86 W/(m K) along a, 1.00 along b and 0.88 along c.", "The heat capacity is 2.54 MJ/(m³ K). In displacements as large as classical thermal motion's, the cubic forces are 26% of the harmonic ones. The strongest bonds set that figure, which says little of a loosely held atom. Over all the modes, most of which carry little heat, the phonons' widths are on average 21.5% of their frequencies, and would be 13.0% without four-phonon scattering. Four-phonon collisions make 33% of the scattering of those that carry the heat.", "Half of the heat is carried by phonons below 78 cm⁻¹, and nine tenths below 430, in a spectrum that reaches 651. Half is carried by free paths of over 0.31 nm, in modes that hold 5.7% of the heat capacity. Half is carried by phonons that are faster than 1.6 km/s, and half by those that live longer than 0.31 ps. These medians follow whichever modes still carry the heat, so more scattering can raise them.", "By frequency, in steps of 50 cm⁻¹ from zero, the shares of the heat are 39, 17, 13, 3, 2, 2, 3, 7, 5 and 4%, with 4% above 500. By branch, counted from the lowest at each wavevector, the first 6 carry 10, 23, 5, 3, 2 and 1%, and the other 84 together 56%.", "These are the 8 modes with the largest shares of the heat on this mesh of 175 wavevectors, each with its number of equivalent wavevectors, its frequency, speed and lifetime, and their joint share: branch 2 at q = (0, 1/5, 0), ×2, 22 cm⁻¹, 2.5 km/s, 4.4 ps, 3.5%; branch 2 at q = (1/7, 0, 1/7), ×2, 21 cm⁻¹, 2.9 km/s, 2.6 ps, 2.8%; branch 2 at q = (0, 1/5, 1/5), ×2, 23 cm⁻¹, 2.6 km/s, 3.3 ps, 2.8%; branch 2 at q = (1/7, 0, −2/35), ×2, 22 cm⁻¹, 2.4 km/s, 3.0 ps, 2.2%; branch 1 at q = (0, 1/5, 0), ×2, 20 cm⁻¹, 2.4 km/s, 2.0 ps, 1.5%; branch 2 at q = (−1/7, 1/5, 2/35), ×2, 31 cm⁻¹, 2.5 km/s, 1.9 ps, 1.4%; branch 2 at q = (0, 0, 1/5), ×2, 20 cm⁻¹, 2.7 km/s, 1.6 ps, 1.2%; branch 3 at q = (0, 1/5, 0), ×2, 41 cm⁻¹, 4.3 km/s, 0.53 ps, 1.2%. The modes nearest Γ also stand for the longer waves that the mesh misses, so their shares, and those of the lowest frequencies, depend on the mesh. The four-phonon rates are sampled at random, so the lifetime and share of a mode that is scattered mostly that way can be far off.", "It would be 9% higher without four-phonon scattering, the same with one isotope of each element, and the same by relaxation times, which treat every collision as resisting the flow. Tunnelling between modes gives 83% of it, or 0.76 W/(m K), which is left out of the shares of the heat above. In grains of 100 nm, whose walls scatter every phonon, it is 0.90 W/(m K), or 99% as much. That includes 0.76 W/(m K) of tunnelling, which was calculated again with the walls' scattering added to the modes' widths. Of the heat in those grains, tunnelling aside, half is carried below 81 cm⁻¹ and nine tenths below 433, and the lowest three branches carry 37%. With tunnelling, the conductivity within such a grain is 0.86 W/(m K) along a, 0.99 along b and 0.88 along c. Tunnelling isn't calculated again for the mean values without four-phonon scattering and with one isotope of each element, but is held at 0.76 W/(m K).", "By the fitted force constants, the lowest optical mode at Γ is 43 cm⁻¹, with 55% of its kinetic energy on O (11% on O6 and 11% on O8), 27% on Ba (13% on Ba1) and 18% on Bi (18% on Bi3); and the lowest mode of the waves that double the cell, at q = (1/2, 0, 1/2), is 35 cm⁻¹, with 49% of its kinetic energy on O and 49% on Ba (26% on Ba1 and 13% on Ba2). Under 40 cm⁻¹ the fit can be off by tens of cm⁻¹, and can hide a weak instability. A mode can be low because its atoms are heavy, so these shares needn't show which atom is held most loosely.", "At 600 K its phonons are strongly damped. Heat then also shifts their frequencies, which is left out, and can change the value by a third or more.", "A separate calculation of its harmonic spectrum, by frozen waves, found no imaginary mode at its own wavevectors.", "The remaining notes are on the crystal's structure and ground state.", "Without a U, the gap in r²SCAN of a compound with moments on an open d shell can be several times too narrow."]}, "run_times": {"this_property": ["Drawing of randomly displaced supercells: 7 s on 4 vCPUs (AMD EPYC).", "r²SCAN single point, 146 runs (spin-polarised): from 14 s (90 atoms, 4 k-points) to 5.2 min (150 atoms, 9 k-points) on 16 vCPUs, summing to 3.4 h.", "PBEsol+U single point, 3 runs (30 atoms, spin-polarised): from 37 s to 97 s (both of those: 96 k-points) on 16 vCPUs, summing to 3.2 min.", "PBEsol+U relaxation (30 atoms, 45 k-points, spin-polarised, 7 steps): 41 s on 16 vCPUs (AMD EPYC).", "PBEsol+U single point with band energies, 3 runs (30 atoms, 96 k-points, spin-polarised): from 46 s (bands at 30 k-points) to 5.0 min (bands at 185 k-points) on 16 vCPUs, summing to 6.8 min.", "PBEsol+U DFPT permittivity and Born charges with their ground state (30 atoms, 96 k-points, further k-points of its own for the field's response, spin-polarised): 26 min on 16 vCPUs (Intel Xeon).", "phono3py and FourPhonon, phonon Boltzmann transport with three-phonon scattering and randomly sampled four-phonon processes, after a fit of force constants to given forces (30 atoms, 175 three-phonon q-points): 24 min on 32 vCPUs (AMD EPYC).", "Together these used 78 vCPU-hours."]}}